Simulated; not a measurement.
{"material": "amorphous Zn₄₉Ga₃₄In₁₇ oxide", "family": "amorphous oxide semiconductors", "design": {"base": "Zn", "second": "Ga", "second_percent": 34, "third": "In", "third_percent": 17, "fourth": null, "fourth_percent": 0}, "nominal_atomic_percent": {"Ga": 15.08, "In": 7.54, "O": 55.65, "Zn": 21.73}, "method": "One cell of this glass, which learned potentials quenched from the melt and DFT then relaxed. One cell's values scatter about the glass's. Springs kept the hot anions from pairing. So fast a quench leaves more disorder than a real glass has, and the composition may really crystallise or unmix. VASP then calculated the cells in r²SCAN+rVV10 at one k-point, without spin. A cell counts as relaxed if no force is over 0.15 eV/Å. A learned potential proposes how the ions follow a strain or a field, and directions in which it slides are pinned. That can leave one cell's modulus a fifth too high. The moduli are Voigt's averages, an upper bound. Neighbours are counted within 1.32 times the cation's usual distance to its three nearest anions, and their means are over the cations. The mean bond length averages each kind of bond's median. The formation energy is from the elements' crystals and molecules, whose runs had their own cutoff and k-meshes, with no correction. The electrons' responses are plain r²SCAN's. The spectrum is of independent electrons on a finer mesh, with the empty bands raised by HSE06's shift. Tauc's line is fitted where α is 30,000 to 200,000 per cm, and no gap is given where it ends well below the cells' lowest transitions. The index is at 633 nm, from ε∞ in a finite field, with that spectrum's dispersion.", "check_against_measurements": {"summary": "Against measurements on dense films and bulk glasses of oxides and oxynitrides, this method's mean error, and its root-mean-square error in a change, were: density 1% low and 5% (45 cases); Young's modulus 18% low and 21% (29 cases); index 1% high and 3% (34 cases); dielectric constant κ 3% low and 37% (76 cases); Tauc gap 13% low and 23% (31 cases, and 1 with no value). Over amorphous materials of all sorts, they were 1% high and 2% for 50 bond lengths, and 1% high and 13% for 53 coordination numbers. No formation energy or thermal conductivity was compared.", "properties": {"density": {"bar": "met", "least_change_taken_as_resolved": "12%"}, "Young's modulus": {"bar": "missed, with an error in a change of 21% (23% among films), against a bar of 11% and 64% for predicting no change", "least_change_taken_as_resolved": "26%"}, "refractive index": {"bar": "missed, with an error in a change of 4.1% among films, against a bar of 3.5% and 19% for predicting no change", "least_change_taken_as_resolved": "7%"}, "dielectric constant κ": {"bar": "missed, with an error in a change of 37% (45% among films), against a bar of 15% and 90% for predicting no change", "least_change_taken_as_resolved": "57%"}, "mean bond length": {"bar": "missed, with an error in a change of 2.7% among films, against a bar of 2% and 22% for predicting no change", "least_change_taken_as_resolved": "4%"}, "mean coordination number": {"bar": "missed, with an error in a change of 13% (15% among films), against a bar of 10% and 69% for predicting no change", "least_change_taken_as_resolved": "17%"}}}, "atoms_in_the_cell": {"Ga": 15, "In": 7, "O": 54, "Zn": 21}, "density_g_per_cm3": 5.534, "youngs_modulus_gpa": 96.551, "mean_coordination": 4.488, "mean_bond_length_angstrom": 1.995, "formation_energy_ev_per_atom": -1.745, "bulk_modulus_gpa": 91.116, "shear_modulus_gpa": 36.479, "failures": [], "structure_from_the_learned_potential": {"cubic_cell_side_angstrom": 10.747, "positions_angstrom": {"Ga": [[7.888, 4.327, 2.574], [5.094, 1.05, 4.759], [3.573, 6.324, 4.589], [4.749, 0.136, 1.762], [5.336, 5.168, 0.292], [10.246, 10.382, 3.948], [4.937, 3.098, 9.296], [3.139, 1.53, 7.22], [2.633, 10.511, 9.865], [6.949, 9.644, 5.97], [1.204, 3.867, 5.357], [7.086, 1.325, 0.025], [0.278, 5.789, 8.626], [1.948, 3.969, 2.484], [6.336, 1.305, 7.562]], "In": [[6.174, 6.974, 7.007], [10.0, 0.578, 9.895], [3.404, 5.113, 7.347], [1.995, 3.22, 10.237], [7.949, 4.037, 8.5], [10.673, 6.303, 1.522], [7.914, 9.083, 1.557]], "O": [[1.074, 4.516, 0.971], [10.071, 0.959, 5.153], [10.184, 3.859, 6.03], [4.958, 5.567, 5.681], [5.434, 2.765, 4.325], [4.801, 0.893, 6.576], [7.116, 2.828, 7.007], [2.182, 5.379, 5.629], [4.131, 10.695, 3.61], [3.579, 9.365, 8.861], [5.838, 9.433, 1.71], [3.966, 3.858, 10.639], [9.892, 4.34, 9.08], [7.393, 7.894, 3.225], [4.539, 6.764, 0.34], [8.471, 2.373, 10.198], [0.738, 3.367, 3.685], [8.518, 2.681, 2.982], [8.041, 10.464, 10.6], [1.782, 2.477, 6.398], [10.439, 8.909, 5.069], [3.287, 5.11, 3.051], [2.637, 7.946, 5.201], [0.908, 9.987, 10.497], [10.2, 6.272, 4.149], [1.167, 10.425, 3.055], [3.195, 0.011, 0.863], [7.628, 5.444, 6.96], [3.019, 2.517, 2.108], [0.502, 6.708, 10.144], [4.113, 6.939, 7.864], [8.001, 8.143, 6.09], [2.742, 1.469, 9.083], [5.34, 8.714, 5.871], [9.035, 4.99, 1.322], [10.637, 6.72, 7.086], [6.108, 1.456, 1.596], [6.084, 4.669, 1.927], [7.509, 5.064, 4.234], [8.931, 10.514, 2.7], [1.673, 4.491, 8.498], [9.606, 9.358, 8.647], [6.692, 0.064, 4.544], [7.337, 10.568, 7.487], [2.365, 10.57, 6.38], [6.514, 7.857, 8.914], [4.208, 3.232, 7.64], [10.597, 1.322, 8.125], [9.788, 8.242, 1.142], [4.615, 7.264, 3.336], [6.232, 4.457, 9.59], [1.59, 7.44, 2.146], [5.828, 1.487, 9.379], [0.479, 1.955, 0.39]], "Zn": [[10.515, 8.384, 9.961], [7.67, 9.301, 8.967], [0.583, 0.591, 6.529], [9.714, 2.681, 4.452], [4.664, 7.915, 9.549], [6.335, 4.055, 5.602], [5.544, 8.944, 3.673], [9.875, 3.495, 0.392], [6.265, 6.293, 3.39], [3.53, 8.815, 6.936], [0.917, 9.124, 1.571], [1.746, 1.096, 1.796], [7.541, 1.07, 3.084], [8.937, 7.73, 4.296], [9.11, 5.477, 5.665], [9.762, 8.497, 6.954], [0.119, 3.124, 7.757], [2.485, 9.812, 4.483], [0.848, 7.119, 5.256], [4.652, 3.44, 2.711], [3.348, 6.878, 1.809]]}}, "structure_relaxed_by_dft": {"cubic_cell_side_angstrom": 10.703, "positions_angstrom": {"Ga": [[7.875, 4.333, 2.559], [5.072, 1.043, 4.754], [3.567, 6.311, 4.567], [4.7, 0.161, 1.761], [5.312, 5.158, 0.283], [10.176, 10.342, 3.93], [4.88, 3.058, 9.266], [3.119, 1.506, 7.194], [2.61, 10.478, 9.83], [6.931, 9.591, 5.946], [1.201, 3.843, 5.314], [7.041, 1.33, 0.043], [0.292, 5.778, 8.59], [1.965, 3.943, 2.476], [6.318, 1.283, 7.545]], "In": [[6.152, 6.938, 6.983], [9.941, 0.58, 9.863], [3.402, 5.082, 7.301], [1.961, 3.228, 10.195], [7.927, 4.008, 8.485], [10.636, 6.29, 1.565], [7.879, 9.032, 1.533]], "O": [[1.064, 4.513, 0.982], [9.942, 0.939, 5.162], [10.135, 3.844, 5.993], [4.956, 5.548, 5.652], [5.431, 2.758, 4.325], [4.783, 0.846, 6.568], [7.122, 2.792, 6.98], [2.167, 5.364, 5.594], [4.101, 10.651, 3.604], [3.576, 9.348, 8.822], [5.824, 9.434, 1.676], [3.923, 3.864, 10.603], [9.867, 4.334, 9.06], [7.353, 7.85, 3.192], [4.527, 6.763, 0.348], [8.423, 2.383, 10.152], [0.743, 3.287, 3.65], [8.513, 2.671, 2.905], [8.006, 10.432, 10.558], [1.771, 2.446, 6.348], [10.384, 8.855, 5.041], [3.296, 5.092, 3.033], [2.63, 7.923, 5.186], [0.885, 9.953, 10.444], [10.18, 6.225, 4.055], [1.148, 10.399, 3.064], [3.134, 10.665, 0.891], [7.594, 5.412, 6.96], [3.037, 2.485, 2.091], [0.567, 6.69, 10.113], [4.091, 6.905, 7.837], [7.967, 8.068, 6.049], [2.759, 1.494, 9.073], [5.316, 8.67, 5.856], [8.984, 5.021, 1.288], [10.573, 6.669, 7.02], [6.042, 1.513, 1.609], [6.071, 4.667, 1.924], [7.51, 5.047, 4.234], [8.886, 10.482, 2.654], [1.68, 4.468, 8.445], [9.57, 9.325, 8.605], [6.667, 0.047, 4.508], [7.341, 10.511, 7.462], [2.335, 10.516, 6.373], [6.497, 7.791, 8.9], [4.207, 3.205, 7.579], [10.587, 1.325, 8.12], [9.748, 8.205, 1.124], [4.597, 7.266, 3.318], [6.192, 4.417, 9.54], [1.591, 7.439, 2.179], [5.78, 1.446, 9.357], [0.467, 1.95, 0.402]], "Zn": [[10.476, 8.337, 9.908], [7.632, 9.248, 8.95], [0.554, 0.595, 6.497], [9.653, 2.665, 4.428], [4.633, 7.891, 9.511], [6.345, 4.036, 5.603], [5.534, 8.927, 3.649], [9.827, 3.491, 0.418], [6.221, 6.254, 3.388], [3.506, 8.784, 6.91], [0.935, 9.11, 1.554], [1.707, 1.108, 1.817], [7.503, 1.085, 3.071], [8.895, 7.666, 4.253], [9.09, 5.477, 5.677], [9.721, 8.468, 6.917], [0.121, 3.122, 7.718], [2.469, 9.774, 4.464], [0.853, 7.091, 5.179], [4.685, 3.391, 2.673], [3.335, 6.869, 1.804]]}}, "run_times": ["melt and quench on the learned potential PET-MAD-S 1.6 (with VASP's single points, to correct its pressure), 6 runs (97 to 104 atoms): 2,342 to 4,768 s each on 16 vCPUs (AMD EPYC, Intel Xeon).", "r²SCAN+rVV10 relaxation in VASP, 6 runs (97 to 104 atoms): 931 to 3,381 s each on 16 vCPUs (AMD EPYC, Intel Xeon).", "r²SCAN response to a field in VASP, 4 runs (97 to 104 atoms): 1,730 to 4,208 s each on 16 vCPUs (AMD EPYC, Intel Xeon).", "r²SCAN+rVV10 force constants in VASP, 4 runs (97 to 104 atoms): 1,524 to 2,700 s each on 16 vCPUs (AMD EPYC, Intel Xeon).", "r²SCAN+rVV10 elastic constants in VASP, 6 runs (97 to 104 atoms): 1,884 to 3,530 s each on 16 vCPUs (AMD EPYC, Intel Xeon).", "HSE06 levels in VASP, 4 runs (97 to 104 atoms): 364 to 400 s each on 16 vCPUs (AMD EPYC).", "r²SCAN optical spectrum in VASP, 4 runs (97 to 104 atoms): 1,717 to 3,255 s each on 16 vCPUs (AMD EPYC)."]}